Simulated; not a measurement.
{"formula": "Sc2Zr3In3", "space_group": "Pmmm", "property": "plasma frequency and Fermi velocity", "method": {"name": "r²SCAN", "program": "The DFT code and BoltzTraP2 26.3.1", "known_error": "In our tests on 28 metals, its plasma frequencies missed the measured ones by 13% in the median and were mostly too high, most of all in the magnets Fe and FeSn, at 1.7 and 2.6 times the measured."}, "notes": ["BoltzTraP2 interpolated the bands from 275 irreducible k-points. The sums over the Fermi surface are at 300 K, without spin–orbit coupling. The plasma frequency is Drude's, unscreened. All electrons are taken to have one mean free path λ, which isn't calculated. Correlations that make electrons heavier are left out.", "These are the figures of the magnetic order that is given, and can change much with that order."], "caution": "The crystal's structure or ground state is in some doubt; see the notes after the results.", "values": {"plasma_frequency_eV": 2.21, "rms_fermi_velocity_1e5_m_per_s": 2.22, "resistivity_times_mean_free_path_1e-16_ohm_m2": 25.0, "lowest_plasma_frequency_eV": 1.9, "highest_plasma_frequency_eV": 2.61, "resistivity_times_mean_free_path_along_best_axis_1e-16_ohm_m2": 19.4, "resistivity_times_mean_free_path_along_worst_axis_1e-16_ohm_m2": 32.0}, "structure": {"cell": {"a": 4.514, "b": 4.559, "c": 8.701}, "sites": [["Sc", "2q", 0, 0, 0.2526], ["Zr", "1e", 0, 0.5, 0], ["Zr", "2t", 0.5, 0.5, 0.2551], ["In", "1b", 0.5, 0, 0], ["In", "1d", 0.5, 0, 0.5], ["In", "1g", 0, 0.5, 0.5]], "relaxed_in": "r²SCAN", "starting_structure": "a calculated one from the Alexandria database"}, "ground_state": {"method": "r²SCAN", "program": "dft", "energy_above_hull_meV_per_atom": 55, "magnetic_order": "antiferromagnetic"}, "notes_on_the_results": {"notes": ["The plasma frequency is 2.61 eV along a, 2.07 along c and 1.90 along b, with a root mean square of 2.21. On their own k-mesh, these sums have 0.85 states per eV and atom at the Fermi level.", "The resistivity times λ is 19.4 × 10⁻¹⁶ Ω m² along a, 26.7 along c and 32.0 along b, with a harmonic mean of 25.0.", "The remaining notes are on the crystal's structure and ground state.", "DFT often gives a metal weak moments that the real one lacks, so this one's may not be real."]}, "run_times": {"this_property": ["r²SCAN single point with band energies, 5 runs (16 atoms, 270 k-points, spin-polarised): from 51 s (bands at 52 k-points) to 2.0 min (bands at 320 k-points) on 16 vCPUs (AMD EPYC), summing to 7.3 min.", "BoltzTraP2, band interpolation and Boltzmann transport, 3 runs (16 atoms): from 5 s (20 bands, 52 irreducible k-points) to 6 s (22 bands, 275 irreducible k-points) on 4 vCPUs (AMD EPYC), summing to 17 s.", "Together these used 2.0 vCPU-hours."]}}